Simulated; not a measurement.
{"material": "amorphous SiO₂/largely crystalline HfO₂ with an oxide layer of 50% Dy and 50% Ti", "family": "dipole layers between amorphous silica and largely crystalline hafnia", "design": {"dopant": "Dy", "codopant": "Ti", "share": 50}, "added_cations_1e14_per_cm2": {"Dy": 3.63, "Ti": 3.63}, "method": "Learned potentials made this structure. NEP89 quenched the two films, and PET-MAD relaxed them, and then, with every mass set to 25 u, melted the middle of the stack at 5000 K, held it at 3200 K for 4.5 ps, cooled it to 1400 K in 9 ps and then to 100 K, and relaxed it. r²SCAN in our DFT code at 500 eV (PAW, Γ point, dipole correction) then relaxed it for up to 12 steps, towards 0.12 eV/Å. Atoms tagged 0 stayed where the potentials put them, and those tagged 2 moved as one body. The undoped stacks' and crystalline oxides' values were calculated beforehand in our DFT code, with the same PAW files. A threshold shift is the vacuum step of a blank, which is the same stack with a layer of HfO₂, less this stack's. The learned potential is poor for open 4f shells, so it melted Y in place of Dy, and only the DFT relaxation tells the two apart. There Dy is trivalent, with its 4f electrons held in the core, so their levels are left out of the gap.", "check_against_measurements": "This method missed its check: for six elements, differences between mean shifts were 0.32 V off, where 0.25 was allowed and predicting no change gives 0.44. That supports a large change's direction, and not its size. The other quantities are unchecked. Measured with Dy alone, in other stacks: about −0.25 V from a 1 nm cap, of which an unknown share reached the interface (Van Elshocht et al., Journal of Vacuum Science and Technology B 27, 209, 2009). Measured with Ti alone, in other stacks: about +0.25 V for 1 nm of its oxide (Maeng et al., Applied Physics Letters 96, 082905, 2010).", "limits": "There is no silicon channel, gate metal or fixed charge, and the layer was put at the interface by hand. The potentials have no explicit long-range electrostatics. PET-MAD's energies favour large dipoles more than r²SCAN's do, so it probably exaggerates differences between layers. The slab's free faces can set its gap. The melt's height is fixed by an assumed volume for each oxide, which the added thickness mostly repeats.", "note": "This is one small glass. Its step scatters from glass to glass by 0.6 to 1.2 V, depending on the layer, so only the mean of many is a prediction. A state's shares are as our DFT code divides it among the atoms, and another division would give other shares.", "caution": "Some of these results are doubtful; see the notes after them.", "zero_of_the_shifts": "The blank only adds HfO₂ to HfO₂, which should shift nothing, yet its vacuum step lies 0.26 ± 0.05 V from that of the stack with no layer, for an unknown cause. So the zero of these shifts is unsure by about that much, and those from the blank were mostly more negative than the measured ones. This layer's mean shift is negative from the blank and positive from the stack with no layer, so the calculation doesn't show which way it moves a threshold.", "threshold_shift_of_all_cells_V": {"mean": -0.219, "standard_error": 0.068, "cells": 127, "mean_from_the_stack_with_no_layer": 0.053}, "r2SCAN": {"vacuum_step_hafnia_less_silica_eV": -1.527, "slab_gap_eV": 2.983, "highest_filled_state_shares": {"O": 0.94, "Si": 0.03, "Hf": 0.01, "Dy": 0.02, "Ti": 0.01}, "lowest_empty_state_shares": {"O": 0.18, "Si": 0.0, "Hf": 0.04, "Dy": 0.0, "Ti": 0.78}, "threshold_shift_V": 0.793, "largest_force_left_eV_per_angstrom": 0.114, "dopants": {"Dy": {"effective_coordination_number": 5.32, "oxygen_bond_angstrom": 2.284, "share_of_its_oxygens_on_Si": 0.33, "share_of_its_oxygens_on_Hf": 0.44}, "Ti": {"effective_coordination_number": 4.81, "oxygen_bond_angstrom": 1.919, "share_of_its_oxygens_on_Si": 0.28, "share_of_its_oxygens_on_Hf": 0.5}}, "Si_O_Si_bridges": 42, "oxygens_on_one_Si": 12, "O_O_bonds": 0}, "structure_from_the_learned_potentials": {"cell_angstrom": [10.5, 10.5, 29.0], "elements": "O O Si O O O O O O O Si O O O Si Si O O Si Si O O Si Si O O Si O Si Si O Si Si Si Si Si O Si Si O Si O Si O O O O O Si O O O O O O Si O O O O O O O Si O O Si O O O O O O Hf Hf Hf O O O Hf O O O O O Hf O O O Hf Hf Hf O O O Hf O O O O O Hf O O O O O O O Hf O O O O Hf O Hf O O Hf Hf O O O Hf O O O O O Hf O Hf Hf Hf Hf O Hf O O O Hf O Hf Dy O Dy O O O O O O Ti O Ti O O O Dy Dy O Ti O O Ti", "tags": "1010001011010010111101101000001110001111111110101111000010000010000101112211222121112211111212222121121221212212111112122111222222211112111222211111111111111111111111", "positions_angstrom": [[6.243, 9.064, 11.427], [10.096, 2.97, 6.063], [2.379, 9.661, 12.336], [10.276, 7.886, 8.186], [8.275, 9.634, 7.542], [0.673, 5.413, 7.304], [7.977, 3.698, 10.622], [6.567, 9.819, 5.398], [1.196, 6.455, 9.75], [1.319, 2.615, 15.744], [7.968, 6.648, 6.412], [5.64, 2.615, 10.946], [10.433, 0.871, 7.607], [6.603, 4.826, 8.404], [7.245, 6.86, 15.31], [10.237, 1.318, 6.052], [5.065, 4.916, 12.932], [0.816, 3.175, 11.674], [7.119, 2.732, 11.675], [1.668, 6.792, 11.238], [8.426, 7.992, 5.556], [1.684, 0.693, 12.105], [5.606, 1.872, 9.507], [3.906, 7.888, 7.962], [3.18, 6.223, 11.431], [9.047, 0.356, 5.428], [1.273, 0.52, 8.438], [5.052, 3.951, 6.582], [8.095, 9.594, 5.93], [8.754, 8.41, 8.494], [7.032, 2.27, 8.726], [4.955, 9.479, 10.523], [0.955, 1.735, 10.984], [2.573, 0.771, 5.898], [4.541, 2.48, 7.033], [5.128, 10.182, 6.063], [3.798, 9.833, 11.609], [0.913, 4.406, 12.763], [9.931, 10.003, 10.633], [9.454, 9.639, 12.194], [7.825, 3.693, 8.996], [8.098, 7.547, 14.152], [3.608, 5.512, 12.83], [2.519, 4.318, 13.196], [1.59, 8.364, 11.726], [2.347, 10.496, 7.334], [5.397, 0.278, 9.646], [4.578, 6.407, 7.813], [4.21, 6.551, 15.348], [0.677, 5.881, 12.124], [5.662, 7.29, 15.329], [4.513, 5.709, 18.348], [7.896, 7.128, 7.981], [5.435, 1.147, 6.745], [3.135, 2.264, 6.237], [9.962, 4.317, 7.025], [9.965, 1.142, 10.713], [4.354, 2.448, 8.639], [2.32, 7.533, 7.723], [6.473, 6.124, 6.054], [8.878, 5.3, 6.302], [1.109, 0.936, 5.217], [4.262, 8.433, 9.467], [0.96, 6.769, 8.198], [9.624, 3.639, 8.472], [4.681, 8.892, 6.948], [5.628, 5.337, 7.205], [1.721, 1.694, 9.516], [3.78, 10.468, 5.139], [8.752, 9.08, 9.95], [7.271, 5.23, 15.56], [0.754, 9.866, 9.581], [5.84, 5.629, 21.851], [7.094, 2.127, 23.432], [5.898, 5.847, 19.776], [6.046, 1.973, 19.753], [8.563, 5.631, 22.037], [5.84, 2.127, 21.85], [5.802, 0.378, 23.807], [3.322, 7.419, 18.41], [5.801, 7.384, 23.806], [1.869, 9.16, 17.804], [7.422, 5.344, 18.561], [10.031, 5.775, 17.934], [0.548, 3.879, 23.799], [9.679, 7.379, 22.325], [1.921, 0.242, 19.841], [9.889, 7.284, 20.162], [2.175, 3.915, 20.122], [5.749, 3.812, 14.484], [7.8, 3.896, 17.168], [7.097, 9.126, 23.432], [7.664, 2.375, 18.61], [3.315, 2.13, 22.046], [5.843, 9.124, 21.849], [9.677, 3.879, 22.324], [0.548, 0.378, 23.799], [3.233, 7.448, 16.334], [8.564, 9.128, 22.038], [5.046, 3.876, 20.116], [9.457, 9.155, 18.33], [4.427, 7.382, 22.337], [0.627, 0.014, 15.61], [8.244, 7.377, 23.855], [2.989, 3.879, 23.859], [4.624, 7.431, 20.213], [5.801, 3.881, 23.807], [2.034, 5.199, 17.907], [8.242, 3.879, 23.851], [1.84, 9.128, 23.432], [10.093, 3.814, 20.123], [0.547, 7.379, 23.799], [10.245, 1.445, 18.141], [4.732, 2.097, 18.208], [3.438, 3.841, 18.597], [7.269, 10.204, 14.182], [0.819, 2.102, 19.777], [0.591, 5.623, 21.843], [2.235, 2.208, 18.259], [1.841, 5.627, 23.431], [7.096, 5.629, 23.432], [0.563, 7.865, 15.568], [4.668, 0.421, 20.151], [6.786, 10.181, 17.888], [9.678, 0.38, 22.326], [3.312, 9.132, 22.046], [2.988, 0.38, 23.861], [3.313, 5.631, 22.045], [0.587, 2.127, 21.844], [8.244, 0.378, 23.854], [4.429, 0.38, 22.338], [9.896, 0.382, 20.22], [8.684, 7.169, 18.458], [0.615, 9.166, 19.637], [5.971, 9.276, 19.67], [4.429, 3.881, 22.335], [4.43, 9.1, 18.348], [3.343, 0.421, 18.318], [8.621, 0.658, 16.396], [0.59, 9.124, 21.844], [8.561, 2.128, 22.038], [1.842, 2.128, 23.431], [2.987, 7.379, 23.86], [0.744, 5.48, 19.632], [2.712, 1.391, 14.615], [0.021, 4.352, 14.058], [6.088, 0.705, 15.867], [6.588, 2.784, 16.129], [2.516, 9.629, 13.96], [4.746, 2.068, 14.466], [7.103, 7.588, 19.667], [9.533, 3.4, 16.487], [3.58, 0.266, 16.293], [10.32, 1.618, 16.361], [1.825, 7.354, 19.704], [8.478, 0.435, 18.536], [7.955, 7.618, 16.623], [7.152, 3.272, 13.165], [4.364, 4.969, 15.657], [0.648, 4.799, 16.034], [9.14, 9.13, 15.287], [7.303, 0.329, 20.123], [1.837, 8.998, 15.826], [3.417, 6.711, 13.935], [7.523, 1.124, 11.738], [7.563, 9.959, 12.405]]}, "structure_after_r2SCAN": {"cell_angstrom": [10.5, 10.5, 29.0], "elements": "O O Si O O O O O O O Si O O O Si Si O O Si Si O O Si Si O O Si O Si Si O Si Si Si Si Si O Si Si O Si O Si O O O O O Si O O O O O O Si O O O O O O O Si O O Si O O O O O O Hf Hf Hf O O O Hf O O O O O Hf O O O Hf Hf Hf O O O Hf O O O O O Hf O O O O O O O Hf O O O O Hf O Hf O O Hf Hf O O O Hf O O O O O Hf O Hf Hf Hf Hf O Hf O O O Hf O Hf Dy O Dy O O O O O O Ti O Ti O O O Dy Dy O Ti O O Ti", "tags": "1010001011010010111101101000001110001111111110101111000010000010000101112211222121112211111212222121121221212212111112122111222222211112111222211111111111111111111111", "positions_angstrom": [[6.242, 8.92, 11.295], [10.096, 2.97, 6.063], [2.576, 9.747, 12.144], [10.276, 7.886, 8.186], [8.275, 9.634, 7.542], [0.673, 5.413, 7.304], [8.039, 3.565, 10.542], [6.567, 9.819, 5.398], [1.184, 6.441, 9.736], [1.65, 2.707, 15.421], [7.968, 6.648, 6.412], [5.745, 2.425, 10.883], [10.433, 0.871, 7.607], [6.603, 4.826, 8.404], [7.546, 6.977, 14.881], [10.237, 1.318, 6.052], [5.297, 4.86, 12.581], [1.007, 3.278, 11.517], [7.26, 2.494, 11.539], [1.85, 6.84, 11.127], [8.426, 7.992, 5.556], [1.802, 0.757, 12.033], [5.669, 1.812, 9.388], [3.906, 7.888, 7.962], [3.334, 6.176, 11.162], [9.047, 0.356, 5.428], [1.273, 0.52, 8.438], [5.052, 3.951, 6.582], [8.095, 9.594, 5.93], [8.754, 8.41, 8.494], [7.051, 2.277, 8.581], [5.049, 9.496, 10.373], [1.054, 1.796, 10.921], [2.573, 0.771, 5.898], [4.541, 2.48, 7.033], [5.128, 10.182, 6.063], [3.937, 10.094, 11.387], [1.111, 4.484, 12.624], [9.985, 10.05, 10.643], [9.641, 9.62, 12.213], [7.84, 3.678, 8.935], [8.221, 7.716, 13.626], [3.856, 5.514, 12.553], [2.72, 4.402, 13.061], [1.853, 8.421, 11.555], [2.347, 10.496, 7.334], [5.566, 0.197, 9.417], [4.578, 6.407, 7.813], [4.521, 6.644, 15.027], [0.908, 6.018, 12.136], [5.967, 7.384, 15.063], [4.886, 5.811, 17.97], [7.896, 7.128, 7.981], [5.435, 1.147, 6.745], [3.135, 2.264, 6.237], [9.962, 4.317, 7.025], [10.054, 1.192, 10.747], [4.354, 2.448, 8.639], [2.32, 7.533, 7.723], [6.473, 6.124, 6.054], [8.878, 5.3, 6.302], [1.109, 0.936, 5.217], [4.236, 8.433, 9.45], [0.96, 6.769, 8.198], [9.624, 3.639, 8.472], [4.681, 8.892, 6.948], [5.628, 5.337, 7.205], [1.769, 1.714, 9.446], [3.78, 10.468, 5.139], [8.793, 9.114, 9.964], [7.6, 5.342, 15.127], [0.776, 9.885, 9.582], [6.228, 5.718, 21.454], [7.482, 2.216, 23.035], [6.277, 5.948, 19.372], [6.422, 2.058, 19.353], [8.951, 5.72, 21.641], [6.228, 2.217, 21.453], [6.19, 0.467, 23.41], [3.671, 7.504, 18.06], [6.189, 7.473, 23.41], [2.181, 9.244, 17.473], [7.79, 5.462, 18.14], [10.412, 5.886, 17.539], [0.936, 3.969, 23.402], [10.067, 7.469, 21.928], [2.268, 0.348, 19.485], [10.239, 7.363, 19.749], [2.556, 4.025, 19.761], [6.013, 3.864, 14.188], [8.136, 4.005, 16.774], [7.484, 9.215, 23.035], [8.041, 2.475, 18.23], [3.703, 2.219, 21.65], [6.231, 9.214, 21.452], [10.065, 3.968, 21.927], [0.936, 0.468, 23.403], [3.516, 7.524, 15.988], [8.952, 9.218, 21.642], [5.433, 3.963, 19.712], [9.785, 9.26, 17.974], [4.815, 7.471, 21.94], [0.969, 0.122, 15.232], [8.632, 7.467, 23.458], [3.377, 3.969, 23.462], [5.004, 7.524, 19.825], [6.189, 3.971, 23.41], [2.413, 5.326, 17.58], [8.63, 3.969, 23.454], [2.227, 9.217, 23.035], [10.458, 3.911, 19.725], [0.935, 7.468, 23.403], [10.619, 1.471, 17.748], [5.094, 2.16, 17.824], [3.806, 3.939, 18.239], [7.335, 10.197, 13.963], [1.168, 2.2, 19.381], [0.978, 5.713, 21.446], [2.591, 2.322, 17.898], [2.229, 5.716, 23.034], [7.484, 5.719, 23.035], [0.824, 7.985, 15.186], [5.036, 0.51, 19.77], [7.12, 10.298, 17.523], [10.066, 0.469, 21.929], [3.7, 9.221, 21.65], [3.376, 0.469, 23.465], [3.701, 5.72, 21.648], [0.975, 2.216, 21.448], [8.632, 0.467, 23.457], [4.816, 0.469, 21.941], [10.255, 0.487, 19.836], [9.05, 7.281, 18.013], [0.962, 9.263, 19.253], [6.329, 9.367, 19.272], [4.817, 3.971, 21.938], [4.766, 9.193, 17.97], [3.681, 0.516, 17.982], [8.971, 0.73, 15.969], [0.977, 9.214, 21.448], [8.948, 2.218, 21.641], [2.229, 2.218, 23.034], [3.375, 7.469, 23.463], [1.106, 5.593, 19.256], [2.976, 1.455, 14.304], [0.165, 4.361, 13.867], [6.281, 0.811, 15.586], [6.871, 2.896, 15.833], [2.844, 9.651, 13.734], [4.976, 2.168, 14.219], [7.462, 7.69, 19.208], [9.895, 3.489, 16.232], [3.9, 0.356, 15.971], [10.615, 1.708, 15.977], [2.194, 7.452, 19.366], [8.837, 0.519, 18.161], [8.401, 7.708, 16.116], [7.404, 3.037, 13.02], [4.653, 5.061, 15.344], [1.023, 4.859, 15.746], [9.478, 9.278, 14.726], [7.678, 0.413, 19.744], [2.114, 9.083, 15.507], [3.796, 6.787, 13.581], [7.623, 0.873, 11.52], [7.62, 9.714, 12.268]]}, "notes_on_the_results": {"known_limit": "Where our DFT code holds a lanthanide's 4f shell in the core, it uses pslibrary's PAW files with an added f projector. That projector was set by agreement with VASP, so a repeat in VASP isn't wholly independent. "}, "run_times": ["melt and quench of 2 cells with the learned potential PET-MAD, 64 runs (166 atoms): 2,446 to 5,198 s each on 4 vCPUs (AMD EPYC, Intel Xeon).", "r²SCAN relaxation in our DFT code, 127 runs (166 atoms): 114 to 1,018 s each on 16 vCPUs (AMD EPYC, Intel Xeon).", "HSE06 single point in our DFT code, 4 runs (166 atoms): 541 to 1,932 s each on 16 vCPUs (AMD EPYC, Intel Xeon)."]}